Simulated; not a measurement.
{"formula": "La8CoAg2", "space_group": "C2/m", "property": "electric field gradients and quadrupole couplings", "method": {"name": "r²SCAN", "program": "dft", "known_error": "In our tests on 74 crystals, none a known magnet or with a U, 83 quadrupole couplings lay typically 10% from the measured ones, but small ones can be far off, and in four salts with nearly degenerate d orbitals Fe's Mössbauer splittings were mostly 1.6 to 3 times too large."}, "notes": ["The gradients are for atoms at rest. Vzz is the tensor's principal value of largest size. A coupling is the size of eQVzz/h, for the isotope's tabulated quadrupole moment Q (Stone, IAEA, INDC(NDS)-0833, 2021). A site's number counts its element's sites in the structure's order.", "The gradients are those of the magnetic state, whose order, uneven filling of the orbitals or slight distortion can give a site a gradient or an asymmetry that the structure's symmetry forbids. Where it makes a site's atoms differ, the largest is given. An NQR line leaves out the hyperfine field of that order, which would split it.", "The remaining notes are on the crystal's structure and ground state.", "r²SCAN puts the magnetic metals Cr, Fe and Co too low in energy beside many of their compounds, so one that has been made can seem unstable, most of all where that element is among its competing phases.", "r²SCAN can give a metal moments that are too large, or that the real one lacks, and can choose the wrong order."], "caution": "Some of these results are doubtful; see the notes after them.", "structure": {"cell": {"a": 19.376, "b": 3.973, "c": 9.399, "beta": 93.49}, "sites": [["La", "4i", 0.0893, 0, 0.5119], ["La", "4i", 0.1529, 0, 0.0029], ["La", "4i", 0.2793, 0, 0.6642], ["La", "4i", 0.4932, 0, 0.8071], ["Co", "2a", 0, 0, 0], ["Ag", "4i", 0.3355, 0, 0.2619]], "relaxed_in": "r²SCAN", "starting_structure": "a calculated one from the Alexandria database"}, "values": {"sites": {"La1": {"Vzz_1e21_V_per_m2": 8.99, "asymmetry": 0.11, "isotope": "139La", "quadrupole_coupling_size_MHz": 44.8, "highest_NQR_line_MHz": 9.59}, "La2": {"Vzz_1e21_V_per_m2": 3.5, "asymmetry": 0.72, "isotope": "139La", "quadrupole_coupling_size_MHz": 17.4, "highest_NQR_line_MHz": 3.53}, "La3": {"Vzz_1e21_V_per_m2": 3.6, "asymmetry": 0.61, "isotope": "139La", "quadrupole_coupling_size_MHz": 18.0, "highest_NQR_line_MHz": 3.7}, "La4": {"Vzz_1e21_V_per_m2": -8.7, "asymmetry": 0.53, "isotope": "139La", "quadrupole_coupling_size_MHz": 43.3, "highest_NQR_line_MHz": 9.01}, "Co": {"Vzz_1e21_V_per_m2": -5.67, "asymmetry": 0.46, "Vzz_axis": "towards a neighbouring La", "isotope": "59Co", "quadrupole_coupling_size_MHz": 57.6, "highest_NQR_line_MHz": 12.1}, "Ag": {"Vzz_1e21_V_per_m2": 6.51, "asymmetry": 0.71}}}, "ground_state": {"method": "r²SCAN", "program": "dft", "energy_above_hull_meV_per_atom": 50, "magnetic_order": "antiferromagnetic", "kind_of_order_is_decided_in_this_method": false}, "notes_on_the_results": {"notes": ["By Löwdin's projections, Co's d orbitals hold 8.00 electrons, and dxy + dx²−y² − (dxz + dyz)/2 − dz² is +0.05, with z along the axis of Vzz. These counts move charge from anions to cations, so they compare only between sites with like neighbours, and to about 0.03 electron. A positive imbalance makes Vzz more positive, but uneven p orbitals, which aren't counted, often outweigh it.", "At La1, La2, La3, La4 and Ag, a coarser mesh of k-points may change the gradient by up to a quarter, or by 0.04 × 10²¹ V/m² where it is small.", "The remaining notes are on the crystal's structure and ground state.", "The magnetic order is undecided, since the lowest states are too close to rank with confidence."]}, "run_times": {"this_property": ["r²SCAN single point with electric field gradients (22 atoms, 320 k-points, spin-polarised): 15 min on 32 vCPUs (AMD EPYC).", "r²SCAN single point with electric field gradients (22 atoms, 135 k-points, spin-polarised): 22 min on 16 vCPUs (AMD EPYC).", "r²SCAN single point (22 atoms, 135 k-points, spin-polarised): 22 min on 16 vCPUs (AMD EPYC).", "Together these used 20 vCPU-hours."]}}